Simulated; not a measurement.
{"formula": "PdPt3Ga4", "space_group": "R3", "property": "Bader charges", "method": {"name": "r²SCAN, with Bader's analysis of the density", "program": "our DFT code", "known_error": "In our tests on over 100 crystals, our DFT code's and VASP's mean charges of an element differed by 0.01 e in the median, and by about 0.3 e at most, in perchlorates, where our DFT code's match a calculation with all the electrons."}, "notes": ["A Bader charge is not an oxidation state: in a salt it's usually smaller, and in an alloy it also counts how the atoms share the space.", "Our own script averages the atoms' charges, and gives any maximum of the density on a bond between two like atoms of a non-metal or metalloid to those atoms.", "Electrons between the atoms, as in an electride, count as an atom's unless the density has a maximum there.", "The values leave out spin–orbit coupling."], "structure": {"cell": {"a": 6.937, "c": 8.548}, "sites": [["Pd", "3a", 0, 0, 0], ["Pt", "9b", 0.0273, 0.7612, 0.4717], ["Ga", "3a", 0, 0, 0.6969], ["Ga", "9b", 0.1031, 0.3937, 0.9067]], "relaxed_in": "r²SCAN", "starting_structure": "a calculated one from the Open Quantum Materials Database"}, "values": {"mean_charges_e": {"Pd": -0.43, "Pt": -0.86, "Ga": 0.76}, "mean_basin_volumes_Å3": {"Pd": 16.2, "Pt": 19.0, "Ga": 11.4}}, "ground_state": {"method": "r²SCAN", "program": "our DFT code", "energy_above_hull_meV_per_atom": 13, "magnetic_order": "none"}, "run_times": {"this_property": ["Our DFT code, r²SCAN single point with Bader charges (8 atoms, 686 k-points): 58 s on 4 vCPUs (AMD EPYC)."]}}